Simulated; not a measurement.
{"formula": "Ba2FeGe2O7", "space_group": "P-42_1m", "property": "band gap", "method": {"name": "HSE06, without phonons or spin–orbit coupling", "program": "dft", "known_error": "In our tests on 44 magnetic insulators of 3d metals, HSE06 missed the measured gap, mostly an edge of absorption, by 0.7 eV on average, and was usually too wide."}, "notes": ["The remaining notes are on the crystal's structure and ground state.", "r²SCAN+U can choose the wrong magnetic order, or give one to a crystal that really has none."], "caution": "The crystal's structure or ground state is in some doubt; see the notes after the results.", "structure": {"cell": {"a": 8.516, "c": 5.493}, "sites": [["Ba", "4e", 0.1662, 0.6662, 0.4921], ["Fe", "2a", 0, 0, 0], ["Ge", "4e", 0.3615, 0.8615, 0.0351], ["O", "2c", 0, 0.5, 0.8419], ["O", "4e", 0.3642, 0.8642, 0.7209], ["O", "8f", 0.0793, 0.1879, 0.8187]], "relaxed_in": "r²SCAN+U (U = 2.5 eV on Fe)", "starting_structure": "a calculated one from the Materials Project"}, "values": {"band_gap_eV": 2.47, "gap_type": "indirect, but nearly direct", "valence_top_at": "M", "conduction_bottom_at": "Γ", "least_direct_gap_eV": 2.49, "least_direct_gap_at": "Γ", "sizes_of_the_largest_moments_within_atomic_spheres_μB": {"Fe": 3.36}}, "ground_state": {"method": "r²SCAN+U", "program": "dft", "energy_above_hull_meV_per_atom": 0, "band_gap_eV": 1.89, "magnetic_order": "antiferromagnetic"}, "notes_on_the_results": {"notes": ["The remaining notes are on the crystal's structure and ground state.", "The lowest calculated mixture of competing phases rests on the fitted energy of Fe, with which that metal's compounds are usually off by 0.1 eV for each of its atoms, and seldom by over 0.3. Alloys and other metal-rich compounds of Fe are left out in r²SCAN+U, and one of them might lower the mixture."]}, "run_times": {"this_property": ["HSE06 single point (24 atoms, 16 k-points, spin-polarised): 49 s on 16 vCPUs (Intel Xeon)."]}}